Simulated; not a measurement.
{"formula": "Cs5BiMo4O16", "space_group": "C2/c", "property": "band gap under pressure", "method": {"name": "r²SCAN, from cells of slightly less and more volume with the shape and atoms relaxed, at 0 K", "program": "dft", "known_error": "In our tests of r²SCAN on nine mostly stiff crystals without moments, the gap's dE/d ln V was on average 1.0 eV from the measured one and its dE/dP 7 meV per GPa, though a soft crystal's error per GPa can be many times that."}, "notes": ["The slopes leave out spin–orbit coupling, which can change them.", "The remaining notes are on the crystal's structure and ground state.", "With spin–orbit coupling a gap in r²SCAN is usually too narrow, so it needn't be nearer the real one than the gap without."], "caution": "Some of these results are doubtful; see the notes after them.", "values": {"gap_slope_with_pressure_meV_per_GPa": -21.1, "gap_slope_with_log_volume_eV": 0.57, "least_direct_gap_slope_with_log_volume_eV": 0.57, "hydrostatic_bulk_modulus_GPa": 27.1}, "structure": {"cell": {"a": 8.393, "b": 25.449, "c": 10.475, "beta": 109.98}, "sites": [["Cs", "4e", 0, 0.0606, 0.25], ["Cs", "8f", 0.1106, 0.4405, 0.9434], ["Cs", "8f", 0.121, 0.1879, 0.948], ["Bi", "4e", 0, 0.3043, 0.25], ["Mo", "8f", 0.2094, 0.3122, 0.6386], ["Mo", "8f", 0.2247, 0.0725, 0.6468], ["O", "8f", 0.0027, 0.0753, 0.5799], ["O", "8f", 0.0268, 0.31, 0.4829], ["O", "8f", 0.1084, 0.1792, 0.4024], ["O", "8f", 0.1918, 0.363, 0.7453], ["O", "8f", 0.1893, 0.3658, 0.2648], ["O", "8f", 0.1996, 0.4388, 0.4862], ["O", "8f", 0.2119, 0.4809, 0.2419], ["O", "8f", 0.2284, 0.2511, 0.727]], "relaxed_in": "r²SCAN", "starting_structure": "a calculated one from the Materials Project"}, "ground_state": {"method": "r²SCAN", "program": "dft", "energy_above_hull_meV_per_atom": 0, "band_gap_eV": 4.03, "band_gap_with_spin_orbit_eV": 3.58, "magnetic_order": "none"}, "notes_on_the_results": {"notes": ["With 2% less and more volume (steps of 0.02 in ln V), and the shape and atoms relaxed, the pressure changes by +0.58 and −0.50 GPa, which is a bulk modulus of 27.1 GPa. Each 1% of volume changes a by 0.33%, b by 0.40% and c by 0.29%, and the angles too.", "The r²SCAN gap changes by −10 meV when squeezed and by +13 meV when stretched, so dE/d ln V is 0.57 eV and dE/dP is −21.1 meV per GPa.", "The gap stays direct, so the least direct gap has nearly the same slope.", "Its elastic constants didn't settle whether the structure is mechanically stable, and these results are for it with its symmetry kept.", "A slope of under 1 eV in the volume is within the method's error, so even its sign is unsure.", "The remaining notes are on the crystal's structure and ground state.", "The ground state's band edges weren't searched for again with spin–orbit coupling, so its gap with that may be too wide.", "Without spin–orbit coupling, a wide gap in r²SCAN of an oxide of Bi is typically within about 10% of the measured edge of absorption."]}, "run_times": {"this_property": ["r²SCAN relaxation in a fixed cell, 9 runs (52 atoms, 40 k-points): from 36 s (4 steps) to 4.2 min (7 steps) on 16 vCPUs, summing to 14 min.", "r²SCAN single point with band energies, 3 runs (52 atoms, bands at 19 k-points): from 13 s to 40 s (both of those: 10 k-points) on 16 vCPUs, summing to 66 s.", "Together these used 4.1 vCPU-hours."]}}